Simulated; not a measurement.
{"formula": "Na2Ti2As2O", "space_group": "I4/mmm", "property": "relaxed structure and ground state", "method": {"name": "rev-vdW-DF2", "program": "VASP 6.6.1", "in_general": "The crystal is relaxed with density functional theory in VASP, a plane-wave PAW code, using rev-vdW-DF2, a nonlocal van der Waals functional, with spin. DFT starts from a learned potential's guess (PET-MAD or PET-OMat) where that lies near the starting structure, and from the starting structure too where the guess goes far. A few collinear magnetic orders are tried wherever a moment survives, and the relaxation keeps the starting symmetry unless such an order lowers it. All this is at 0 K, for perfectly ordered crystals, without zero-point energy, spin–orbit coupling or a Hubbard U. VASP gives the energies, forces and stresses, and our own optimiser moves the atoms and the cell, with the stress corrected for the finite cutoff.", "caveats": ["The ground state's runs didn't search the filling of the open d or f shell, so a state of lower energy, perhaps with a gap, may have been missed."]}, "values": {"volume_Å3_per_atom": 17.81, "density_g_per_cm3": 4.1, "formation_energy_eV_per_atom": -1.314, "band_gap_eV": 0.0, "magnetic_order": "ferromagnetic", "net_spin_moment_μB_per_formula_unit": 0.23, "largest_atomic_spin_moment_μB": 0.07}, "structure": {"cell": {"a": 4.046, "c": 15.23}, "sites": [["Na", "4e", 0, 0, 0.1817], ["Ti", "4c", 0, 0.5, 0], ["As", "4e", 0, 0, 0.3814], ["O", "2a", 0, 0, 0]], "relaxed_in": "rev-vdW-DF2", "starting_structure": "a calculated one from the Materials Project", "before_relaxation": {"space_group": "I4/mmm", "cell": {"a": 4.07, "c": 15.477}, "sites": [["Na", "4e", 0, 0, 0.182], ["Ti", "4c", 0, 0.5, 0], ["As", "4e", 0, 0, 0.3825], ["O", "2a", 0, 0, 0]]}}, "notes_on_the_results": {"notes": ["Relaxed Na₂Ti₂As₂O: space group I4/mmm, 7 atoms in the primitive cell, 17.81 Å³ per atom, 4.10 g/cm³", "Neighbours: Na has 1 O at 2.77 Å and 5 As (4 at 3.02 and 1 at 3.04 Å) [NaOAs₅ octahedron, angles 71 to 109°]. Ti has 2 O at 2.02 Å (180° apart), 4 As at 2.71 Å and 4 Ti at 2.86 Å [TiO₂As₄ octahedron, angles 83 to 97°]. As has 4 Ti at 2.71 Å and 5 Na (4 at 3.02 and 1 at 3.04 Å). O has 4 Ti at 2.02 Å and 2 Na at 2.77 Å. The shortest Na–Ti distance is 3.43 Å and Na–Na 3.54 Å.", "Formation energy: −1.314 eV per atom, from bcc Na (space group Im-3m), ω-Ti (space group P6/mmm; rev-vdW-DF2 puts this form 11 meV per atom lower than hcp Ti), grey As (space group R-3m) and O₂ molecules.", "Magnetism: undecided, since no order with opposed spins was tried. The results here are for parallel spins, which make it ferromagnetic, with a net moment of 0.23 μB per formula unit (μ₀M = 0.021 T). The pairs that O bridges at over 140° are Ti–O–Ti at 4.05 Å (180°). The moments within atomic spheres, whose radii are about 0.4 of each atom's shortest bond and so grow with it, are Ti 0.07 μB. DFT often gives a metal weak moments that the real one lacks, so these may not be real.", "This is the lowest state found from two collinear starts. On the structure relaxed from parallel spins, rougher runs with fewer k-points give the states these energies in meV per Ti: parallel, 0; no moments, +0.5. With the full k-points, and relaxed only where that promised a gain, the best other state lies 0.7 meV per Ti higher.", "Band gap (rev-vdW-DF2): none, so it is a metal. The density of states at the Fermi level, averaged over about 0.1 eV, is 0.54 per eV per atom. Its spin polarisation is 3%, in favour of the minority spin."]}, "run_times": {"this_calculation": ["The learned potential PET-MAD, first guess at the structure, which DFT may not use (7 atoms): 23 s on 4 vCPUs (AMD EPYC).", "VASP, rev-vdW-DF2 single point, 5 runs (7 atoms): from 35 s (243 k-points, light settings) to 2.2 min (400 k-points, spin-polarised) on 16 vCPUs, summing to 5.9 min.", "The learned potential PET-OMat, finite-difference Hessian to precondition DFT's relaxation (7 atoms): 10 s on 4 vCPUs (AMD EPYC).", "VASP, rev-vdW-DF2 relaxation (7 atoms, 243 k-points, spin-polarised, 3 steps): 3.7 min on 16 vCPUs (AMD EPYC).", "VASP, rev-vdW-DF2 single point with band energies (7 atoms, 400 k-points, bands at 111 k-points, spin-polarised): 3.6 min on 16 vCPUs (AMD EPYC).", "Together these used 3.6 vCPU-hours."]}}